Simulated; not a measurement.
{"formula": "HfTiO4", "space_group": "I4_1md", "property": "Seebeck coefficient against doping and temperature", "of": {"carriers": "electrons"}, "method": {"name": "Boltzmann equation at a constant relaxation time, on HSE06's bands with spin–orbit coupling, as our own script fitted them to its levels and r²SCAN's", "program": "The DFT code and BoltzTraP2 26.3.1", "known_error": "In our only tests with gaps over 1 eV in r²SCAN, on three oxides and TiCoSb, whose gaps reach 2.2 eV, it fell short of all 14 measured coefficients, typically by a third."}, "notes": ["BoltzTraP2 interpolated the bands from 201 k-points that symmetry leaves distinct, and misses further points near the edges by about 1 meV.", "Each mass is that of one parabolic band with as many electrons and the same conductivity or Seebeck coefficient.", "The values without an axis are for grains of all orientations side by side.", "While one sign of carrier conducts, the coefficient depends on how the relaxation time changes with energy, and not on its length. The second set of values has scattering in proportion to the density of states, which in doped crystals missed measurements by more, nearly always falling short, and sometimes had the wrong sign.", "Doping only moves the Fermi level in the static crystal's bands, which is crude at 10²¹ per cm³. Phonon drag and polarons are left out, and whether the crystal can be so doped or so heated isn't calculated.", "The remaining notes are on the crystal's structure and ground state.", "The gap in r²SCAN is typically 20 to 30% too narrow, by our tests."], "caution": "Some of these results are doubtful; see the notes after them.", "values": {"net_doping_per_cm3": [1e+18, 1e+19, 1e+20, 1e+21], "seebeck_coefficient_microvolt_per_K": {"300 K": [-764, -566, -369, -184], "600 K": [-837, -639, -441, -244], "900 K": [-868, -670, -471, -273]}, "seebeck_coefficient_with_scattering_by_density_of_states_microvolt_per_K": {"300 K": [-670, -472, -280, -125], "600 K": [-797, -598, -402, -216], "900 K": [-851, -653, -455, -261]}, "seebeck_coefficient_by_axis_microvolt_per_K": {"a": {"300 K": [-771, -573, -376, -190], "600 K": [-840, -642, -443, -246], "900 K": [-867, -669, -470, -271]}, "c": {"300 K": [-745, -547, -351, -168], "600 K": [-828, -630, -432, -238], "900 K": [-870, -672, -474, -277]}}, "conductivity_over_relaxation_time_1e18_per_ohm_m_s": {"300 K": [0.011, 0.11, 1.1, 10], "600 K": [0.0089, 0.089, 0.88, 8.5], "900 K": [0.0075, 0.075, 0.75, 7.2]}, "conductivity_over_relaxation_time_by_axis_1e18_per_ohm_m_s": {"a": {"300 K": [0.012, 0.12, 1.2, 12], "600 K": [0.0099, 0.099, 0.99, 9.6], "900 K": [0.0084, 0.084, 0.84, 8.2]}, "c": {"300 K": [0.0095, 0.095, 0.93, 8.2], "600 K": [0.0067, 0.067, 0.66, 6.3], "900 K": [0.0056, 0.056, 0.55, 5.3]}}, "fermi_level_above_the_conduction_band_bottom_eV": {"300 K": [-0.16, -0.1, -0.04, 0.04], "600 K": [-0.38, -0.26, -0.14, -0.02], "900 K": [-0.62, -0.44, -0.26, -0.08]}, "conductivity_mass_in_electron_masses": {"300 K": [2.5, 2.5, 2.5, 2.7], "600 K": [3.2, 3.2, 3.2, 3.3], "900 K": [3.8, 3.8, 3.8, 3.9]}, "seebeck_mass_in_electron_masses": {"300 K": [8.1, 8.1, 8.2, 8.4], "600 K": [7.2, 7.2, 7.1, 7.0], "900 K": [6.1, 6.1, 6.0, 5.9]}, "highest_power_factor_over_relaxation_time_1e10_W_per_m_K2_s": {"300 K": 35, "600 K": 51, "900 K": 54}, "doping_at_that_power_factor_per_cm3": {"300 K": 1e+21, "600 K": 1e+21, "900 K": 1e+21}, "seebeck_coefficient_at_that_power_factor_microvolt_per_K": {"300 K": -184, "600 K": -244, "900 K": -273}, "gap_of_these_bands_eV": 3.96}, "structure": {"cell": {"a": 6.678, "c": 6.177}, "sites": [["Hf", "4a", 0, 0, 0], ["Ti", "4a", 0, 0, 0.4995], ["O", "8b", 0, 0.1923, 0.2641], ["O", "8b", 0, 0.1966, 0.7374]], "relaxed_in": "r²SCAN", "starting_structure": "a calculated one from the Alexandria database"}, "ground_state": {"method": "r²SCAN", "program": "dft", "energy_above_hull_meV_per_atom": 50, "magnetic_order": "none"}, "notes_on_the_results": {"notes": ["The bands are r²SCAN's, corrected by a fit to HSE06's own levels at 36 k-points. Near the edges the fit misses a point that is left out of it by about 6 meV, on average.", "The bands have a gap of 3.96 eV, against a gap of 2.77 eV in r²SCAN with spin–orbit coupling.", "Within 0.3 eV of their bottom, the conduction bands have minima at the zone-boundary point k = (0.5, 0.5, 0) (2 valleys, shared by 2 bands), at the zone-boundary point k = (1, 0, 0) (one valley, shared by 2 bands, 0.16 eV higher), at a point near k = (0.5, 0, 0) (4 valleys, in one spin–orbit branch, 0.19 eV higher), at Γ (one valley, in one spin–orbit branch, 0.20 eV higher) and further off at other points. Here k is in the reciprocal axes of the conventional cell. Valleys with a barrier of under 15 meV between them count as one. Where the coupling parts the spins, a valley that is named for a point may lie beside it.", "The highest power factor is sought among the dopings of 10¹⁷ to 10²¹ per cm³ that give the coefficient the carriers' own sign, and leave the Fermi level within 0.5 eV of the gap. At 300, 600 and 900 K it is still rising at one of those limits.", "The remaining notes are on the crystal's structure and ground state.", "Another structure of this formula, one from the Materials Project in space group P1, lies 21 meV per atom below the crystal."]}, "run_times": {"this_property": ["r²SCAN+SOC single point with band energies, 5 runs (12 atoms, 4×4×4 k-mesh): from 13 s (bands at 18 k-points) to 26 s (bands at 74 k-points) on 16 vCPUs (AMD EPYC), summing to 91 s.", "r²SCAN+SOC single point with band energies (12 atoms, 4×4×4 k-mesh, bands at 6 k-points): 17 s on 4 vCPUs (AMD EPYC).", "Gaussian-process model of a hybrid's correction to the bands, 3 runs: 2 to 3 s each on 4 vCPUs (AMD EPYC), summing to 7 s.", "HSE06+SOC single point with band energies, 2 runs (12 atoms, 3×3×3 k-mesh, light settings): 91 s (bands at 12 k-points) and 1.8 min (bands at 18 k-points) on 16 vCPUs (AMD EPYC).", "BoltzTraP2, band interpolation and Boltzmann transport (12 atoms, 26 bands, 201 irreducible k-points): 16 s on 4 vCPUs (AMD EPYC).", "BoltzTraP2, band interpolation and search for valleys (12 atoms, 26 bands, 201 irreducible k-points): 4 s on 4 vCPUs (AMD EPYC).", "Together these used 80 vCPU-minutes."]}}